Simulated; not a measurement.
{"defect": "interstitial Li", "place": "3.2 Å into the amorphous SiO₂ from interface 2, Si₃N₄ under SiO₂", "stack": "SiO₂ on Si₃N₄", "series": ["an interstitial at one place by the interface (at atom O250) in a stack of SiO₂ on Si₃N₄, by its element"], "model": "The clean cell has 264 atoms and is 11.3 × 11.3 Å in the plane. It repeats 14 Å of amorphous Si₃N₄ and 12 Å of amorphous SiO₂, with no vacuum. The two glasses are one small, fully bonded network, of about 2.8 g/cm³ in the nitride and 2.3 in the oxide. 7% of the nitride's atoms are H, which its band edges and permittivity leave out. The cell is one of 48 networks that were annealed by switching bonds under a model of springs, with 11 H atoms on chosen sorts of site. The learned potential PET-MAD relaxed the lowest, and r²SCAN chose among eight for a low energy, a clean gap and a usual density. The cell was aged until 47 anneals and pushes with PET-MAD proposed nothing that r²SCAN put 0.01 eV lower. r²SCAN then relaxed its atoms and its period. A real interface has many local structures, and this is only one.", "method": "Plane-wave PAW DFT in our DFT code, with waves that fade out about a cutoff of 510 eV and end at 561, the one k-point (¼, ¼, ¼) and 0.01 eV of Gaussian smearing. The meta-GGA r²SCAN and the screened hybrid HSE06 each relaxed all the atoms, at a fixed lattice. The learned potential PET-MAD, which knows no charge, relaxed 72 starts near this site and proposed 24 forms. Rough neutral single points, and then the relaxed states' orbitals, suggested which charges could be stable with the Fermi level between about -1.6 and 5.1 eV on HSE06's scale below. No charge past ±4 was tried, nor past ±2 in a cell that differs from the clean one only by an O atom or an added H. r²SCAN relaxed the likeliest forms, and some that were built by rule, with the charge +1 or 0. In each charge that it held, it also relaxed any new form among the lowest two that another learned potential found from those forms and 32 or more distortions. That search had two rounds, whose starts and forms are counted together, repeats included. The second had more and other distortions, and handed up to twice as many forms to r²SCAN. HSE06 relaxed the lowest of them and further starts, with the charge +1. Each charge's lowest state was then solved again, in every functional, with a free spin and a search for lower electronic states. A charge counts only if it stays at the defect. Its periodic images are removed by this study's own solution of Komsa and Pasquarello's model, with a Gaussian charge and a fitted dipole between layers of calculated permittivity, lined up at the far atoms. As a check, HSE06 relaxed each state again in a cell of twice the area, without that search. A layer's band edges are calculated apart, in the same functional on a k-mesh, and lined up by the potential at its inner atoms. They are the bulk material's, and lack a thin layer's confinement, though a monolayer's are those of the lone sheet. A crystal's have r²SCAN's shift from spin–orbit coupling, which nothing else has, and a glass's lie in the tails of its bands. No energy has vibrations or temperature.", "known_errors": "Against 10 measured levels of dangling bonds at Si and SiC under SiO₂, HSE06 was 0.58 eV off on average (28% of the gap). That failed our check, as it did no better between like cases than predicting no change. On Si its +1/0 levels were on average 0.31 eV too low (28%), and its 0/−1 levels 0.13 eV too high (12%). On SiC those of a C adatom over a second-layer C, which may not be the measured centre, were 2.01 eV too high (62%). Against 46 measured levels of main-group defects in bulk crystals, placed in the middle of such stacks' channels, HSE06 gave a value for 43, and was 0.13 eV off on average (7% of the gap). That missed our marks, but beat predicting no change between like cases. Against 24 measured levels of transition metals placed likewise, HSE06 was 0.18 eV off on average (13% of the gap). That passed our check. Against 9 measured levels in insulators, which are less surely assigned, HSE06 gave a value for 7, and was 0.54 eV off on average (8% of the insulator's calculated gap), mostly too low. That missed our marks, but beat predicting no change between like cases. Against 36 measured valence offsets at insulators, HSE06 was 0.73 eV off on average (36% of their size), mostly too low. That missed our marks, but beat predicting no change between like cases. HSE06's isotropic hyperfine couplings were a median of 22% from 9 measured ones. That missed our marks, but beat predicting no change between like cases. This stack's HSE06 barrier for holes from amorphous Si₃N₄ into amorphous SiO₂, as a mean over its interfaces, is 0.28 eV (11%) under one laboratory's measurement. At the nitride's K centre (a dangling bond on Si with three N behind it), HSE06 had the neutral's spin on that Si, as measured, at 6 of 6 sites, and the measured negative U at 2 of 6 sites (with no value at 1). The mean of its two levels was 1.22 eV too low (27% of the gap). This is no independent check. A 4×4 k-mesh moved r²SCAN's formation energies of seven defects by up to 0.03 eV (about 1%) in a stack on Si that is 12 Å wide, and a Si vacancy's by 0.18 eV (about 5%) in one of 11 Å. The search for forms had one round unless the method says two, and it can miss a lower one, above all in a glass. After one round, a harder search put some charge over 0.1 eV lower in r²SCAN in 18 of 70 random defects, by 0.55 eV on average (19% of those formation energies) and up to 1.3. After two, a third round did so in 8 of 50 others, by 0.47 eV on average (23% of those formation energies) and up to 1.0. A state with fewer than two unpaired electrons had our DFT code's light search for lower electronic states, and its standard one lowered none of 180 such states. In 139 defects, VASP's r²SCAN levels on the same structures differed by 0.02 eV on average (0.8% of the first layer's HSE06 gap).", "notes": ["Other charges were tried only in r²SCAN, which gave none that HSE06 took up. This cell can't show a shallow level.", "The defect may have further levels in its own layer's wider gap, since a charge whose orbital lies in the bands of amorphous Si₃N₄ can't be kept on it here."], "conventions": "Edges, levels and orbitals count from each functional's own valence edge of amorphous Si₃N₄, where that layer comes nearest to the defect. A formation energy has the Fermi level there, and exchanges atoms with bcc Li. A solid element has its r²SCAN structure, a dense k-mesh, and no spin unless it's Cr, Mn, Fe, Co or Ni. A hybrid's energy for a metal is a doubtful zero, as the program often warned there of an unstable state, and its search lowered Co and Ni by 0.1 to 0.3 eV an atom. Atoms keep their numbers in the clean stack. The near atoms' places count from the defect's centre, with z across the layers. Each is at its periodic image nearest that, so a bond may cross the cell's edge. An IAO charge is an atom's charge in our DFT code's intrinsic atomic orbitals.", "band_edges_eV": {"HSE06": {"amorphous Si₃N₄": {"valence": 0.0, "conduction": 4.44}, "amorphous SiO₂": {"valence": -2.35, "conduction": 5.12}}, "HISS": {"amorphous Si₃N₄": {"valence": 0.0, "conduction": 5.27}, "amorphous SiO₂": {"valence": -2.56, "conduction": 5.98}}, "TASK": {"amorphous Si₃N₄": {"valence": 0.0, "conduction": 4.51}, "amorphous SiO₂": {"valence": -2.3, "conduction": 6.2}}, "r²SCAN": {"amorphous Si₃N₄": {"valence": 0.0, "conduction": 3.55}, "amorphous SiO₂": {"valence": -2.12, "conduction": 4.24}}}, "lowest held charges as the Fermi level rises through the gap of amorphous Si₃N₄": {"HSE06": ["+1"], "HISS": ["+1"], "TASK": ["+1"], "r²SCAN": ["+1"]}, "charge_states": [{"charge": "+1", "formation_energy_eV": {"HSE06": -3.38, "HISS": -3.93, "r²SCAN": -2.86}, "in_HSE06": {"net_spin_moment_mu_B": 0, "atoms": [{"atom": "Li265", "bonds_angstrom": {"O240": 1.977, "O206": 2.003, "O228": 2.187}, "bond_angles_degrees": [96.2, 101.7, 103.0], "iao_charge": 0.83}], "new_bonds_angstrom": {"O206–Li265": 2.0, "O228–Li265": 2.19, "O240–Li265": 1.98}, "largest_move_of_a_host_atom_angstrom": {"within 5 Å": 0.1, "beyond": 0.05}, "included_correction_for_periodic_images_eV": 0.2, "near_atoms_angstrom": {"Li265": [0.0, 0.0, 0.0], "O240": [1.33, -0.69, -1.29], "O206": [-0.6, 1.54, -1.12], "O228": [1.28, 0.95, 1.5], "O218": [-0.55, -2.53, -0.92], "O237": [-1.1, 2.28, 1.26], "Si189": [-0.4, 2.85, -0.08], "Si116": [0.83, -2.21, -1.77], "Si141": [2.25, 2.05, 0.73], "Si133": [2.59, 0.32, -1.78], "O247": [2.91, 1.3, -0.53], "O231": [1.52, -2.5, 1.49], "O202": [1.18, 3.12, 0.15], "O216": [-3.13, -0.64, 1.04], "Si145": [-1.23, 1.68, -2.68], "Si179": [1.12, 0.84, 3.14], "O215": [-1.89, -2.78, 1.43]}}, "change of HSE06's formation energy in a cell of twice the area, eV": 0.0, "higher_forms_without_the_electronic_search": {"HSE06": [{"eV_higher": 0.07, "net_spin_moment_mu_B": 0, "new_bonds_angstrom": {"N57–Li265": 2.22, "O215–Li265": 2.25, "O231–Li265": 2.15, "O250–Li265": 2.2, "O260–Li265": 1.98}}], "r²SCAN": [{"eV_higher": 0.1, "net_spin_moment_mu_B": 0, "new_bonds_angstrom": {"N57–Li265": 2.23, "O215–Li265": 2.23, "O231–Li265": 2.15, "O250–Li265": 2.22, "O260–Li265": 1.99}}]}}], "charges_tried_and_not_held": {"r²SCAN": {"0": "the charge or a change of bonds went elsewhere in the stack"}}, "agreement_of_the_functionals": {"formation_energies_of_one_sign": "1 of 1"}, "run_times": ["r²SCAN relaxation in our DFT code (264 atoms): 37 s on 16 vCPUs (AMD EPYC).", "search of the defect's forms with the learned potential PET-MAD, 2 runs (265 atoms): 455 to 642 s each on 16 vCPUs (AMD EPYC).", "r²SCAN single point with a search for lower states in our DFT code (264 atoms): 89 s on 16 vCPUs (AMD EPYC).", "r²SCAN rough single points on the proposed forms in our DFT code, 3 runs (265 atoms): 130 to 165 s each on 16 vCPUs (AMD EPYC 9755).", "r²SCAN relaxation in our DFT code, 7 runs (265 atoms): 10 to 25 s each on one H100.", "relaxations with a learned potential, and not DFT, 2 runs (265 atoms): 12 to 23 s each on one shared H100.", "r²SCAN single point with a search for lower states in our DFT code, 2 runs (265 atoms): 10 to 16 s each on one H100.", "HSE06 relaxation in our DFT code (264 atoms): 22 s on one H200.", "HSE06 single point with a search for lower states in our DFT code (264 atoms): 29 s on one H200.", "HSE06 relaxation in our DFT code, 3 runs (265 to 529 atoms): 14 to 43 s each on one H100.", "HSE06 single point with a search for lower states in our DFT code (265 atoms): 32 s on one H100.", "HISS single point with a search for lower states in our DFT code (265 atoms): 43 s on one H100.", "HISS single point with a search for lower states in our DFT code (264 atoms): 62 s on one H200.", "TASK single point with a search for lower states in our DFT code (265 atoms): 15 s on one H100.", "TASK single point with a search for lower states in our DFT code (264 atoms): 92 s on 16 vCPUs (AMD EPYC).", "HSE06 relaxation in our DFT code (528 atoms): 490 s on 60 vCPUs (Intel Xeon)."]}